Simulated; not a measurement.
{"property": "XPS core-level shifts at a defect", "host": "wurtzite AlN", "formula": "AlN", "space_group": "P6_3mc", "defect": "Ge on a site of Al next to S on a site of N", "symbol": "Ge_Al–S_N(-2)", "charge": -2, "series": ["Core-level shifts of Ge in wurtzite AlN", "Core-level shifts of S in wurtzite AlN", "Core-level shifts of the host's atoms around a guest on a site of Al next to S on a site of N in wurtzite AlN"], "method": "Every value is calculated by DFT, and not measured, in the plane-wave PAW program VASP 6.6.1. The cell has 160 sites, on a lattice from r²SCAN in our DFT code, with one mean-value k-point, a cutoff of 410 eV, a finer grid for the density than usual and the PAW files Al_GW, Ge_d_GW, N and S_GW. The start is the lowest state of this charge in an earlier search of many sites, shapes and spins, in r²SCAN and HSE06. Its relaxation is in the meta-GGA r²SCAN, as a closed shell. That state's bonds, charges and core levels are used to choose at most three atoms, within 5.5 Å of the defect. On that structure, r²SCAN, the screened hybrid HSE06 and the GGA PBEsol give each one's binding energy as the difference of two total energies (ΔSCF), without and with a whole core hole. Its electron leaves the cell, the valence electrons relax, and the atoms and the other core electrons are held. The hole has no spin, and there is no spin–orbit coupling. Such an energy holds a constant of the PAW file, so only its shift is given, from a reference in the same supercell. Our own code aligns each cell with the perfect one by its far atoms' core levels, and takes out the potential of a charged defect's images, as Kumagai and Oba's point charges (Phys. Rev. B 89, 195205) in the crystal's calculated static permittivity. Bader charges are from critic2, with the smooth valence density summed in the whole density's basins, so they can differ from all-electron ones. The warm-ups start from neutral atoms' density, which in a charged cell draws a harmless warning from VASP's mixer (BRMIX).", "definitions": "A positive shift is to a higher binding energy. It's that between two peaks of one sample, with one Fermi level, in the limit of few defects. A defect that moves the Fermi level also moves all the peaks together, which isn't counted. A charged defect's own potential is counted, with no screening by free carriers or by a nearby defect of the other sign. The initial-state part is from the Kohn–Sham core level in the ground state, and the screening part is the rest, which is negative where the electrons screen the hole better than at the reference. The final state is the one that an SCF with a closed shell reached, and there are no satellites, widths or intensities. Few atoms lie beside a dilute defect, so a shift doesn't show that its peak could be seen. A small v is a vacancy.", "lab_check": "This method missed its lab check, whose mark was a mean miss of 25%. On 36 shifts of a host's atom with one or two known bonds changed, r²SCAN's mean miss was 0.63 eV, or 56% of the measured shifts' mean size (59% in HSE06 and 52% in PBEsol). Of the 34 that were measured at 0.3 eV or more, it gave 33 the right sign and 1 almost no shift, but it gave the smaller shift of Si–H in silicon the wrong sign. All are lines of O, C, Si, Ge or As, so no metal's line was checked, and none was measured at a lone defect in a bulk crystal. They are of the same bond at a surface, at an interface or in a film, where its strain, screening and charge differ. Our shift was too large in 13 of the 14 where our defect was charged (mostly O–H), and too small in 15 of the 22 where it was neutral. On 6 shifts between two forms of a guest, mostly in heavily doped or implanted samples, r²SCAN's mean miss was 2.55 eV (89%), with every sign right. Most of that miss is from two shifts in SiO₂ between forms of opposite charge, which it made about 2.5 times too large.", "known_error": "In our tests in r²SCAN, a cell about twice as large moved 35 shifts at 16 charged defects by a mean 0.02 eV (1.5% of their mean size) and at most 0.08, and 12 shifts at 6 neutral ones by a mean 0.04 eV (6%) and at most 0.15, at a deep defect in silicon. A cutoff of 600 eV with harder PAW files for the light elements moved 20 shifts by a mean 0.01 eV (0.7%). Like atoms' core levels in the perfect cells differ by up to 0.04 eV, and mostly by under 0.01, so a shift of under 0.1 eV means little. Searching 61 defects again, with three times the random moves, found a lower state at 7 of their 183 stable charges (4%).", "notes": ["In our tests on a few gas molecules, the frozen core of this PAW file for S made S 2p shifts about 6% larger than all-electron ΔSCF's in PySCF.", "In our tests on a few gas molecules, the frozen core of this PAW file for Al put two Al 2p shifts a mean 0.15 eV (12%) off all-electron ΔSCF's in PySCF."], "lines": [{"line": "Ge 2p", "atom": "Ge1", "which": "the defect's own Ge", "neighbours_in_r²SCAN": "2 N at 2.01 to 2.46 Å, 1 S at 2.32 Å and 3 Al at 2.44 to 2.62 Å", "Bader_charge_in_r²SCAN_e": -0.16, "against": "the line of Ge_Al(+1) in the same crystal", "shift_eV": {"r²SCAN": -4.43, "HSE06": -4.43, "PBEsol": -4.15}, "agreement_between_methods": "The three methods agree on the sign. They span 0.28 eV, or 6% of their mean size.", "parts_in_r²SCAN_eV": {"initial_state": -3.81, "screening": -0.62}, "alignment_and_images_included_in_r²SCAN_eV": -1.1, "reference_sites_in_r²SCAN": [{"neighbours": "4 N at 1.87 to 1.88 Å", "Bader_charge_e": 2.03}]}, {"line": "S 2p", "atom": "S2", "which": "the defect's own S", "neighbours_in_r²SCAN": "3 Al at 2.20 to 2.25 Å and 1 Ge at 2.32 Å", "Bader_charge_in_r²SCAN_e": -1.58, "against": "the line of S_N(+1) in the same crystal", "shift_eV": {"r²SCAN": -1.38, "HSE06": -1.36, "PBEsol": -1.36}, "agreement_between_methods": "The three methods agree on the sign. They span 0.02 eV, or 1% of their mean size.", "parts_in_r²SCAN_eV": {"initial_state": -1.02, "screening": -0.36}, "alignment_and_images_included_in_r²SCAN_eV": -1.17, "reference_sites_in_r²SCAN": [{"neighbours": "4 Al at 2.21 to 2.26 Å", "Bader_charge_e": -1.69}]}, {"line": "Al 2p", "atom": "Al5", "which": "the Al whose bonds the defect changes most, or one of several such, which is on or near a site of its own, 2.2 Å from the nearest part of the defect", "neighbours_in_r²SCAN": "3 N at 1.85 to 1.88 Å and 1 S at 2.22 Å", "Bader_charge_in_r²SCAN_e": 2.38, "against": "the line of Al in the perfect crystal", "shift_eV": {"r²SCAN": -0.55, "HSE06": -0.52, "PBEsol": -0.58}, "agreement_between_methods": "The three methods agree on the sign. They span 0.06 eV, or 11% of their mean size.", "parts_in_r²SCAN_eV": {"initial_state": -0.35, "screening": -0.2}, "alignment_and_images_included_in_r²SCAN_eV": -0.67, "reference_sites_in_r²SCAN": [{"neighbours": "4 N at 1.89 to 1.90 Å", "Bader_charge_e": 2.41}]}], "structure_in_r²SCAN": {"shape": "One Ge lies 0.77 Å from a 4-fold site of Al, with 2 N at 2.01 to 2.46 Å, 1 S at 2.32 Å and 3 Al at 2.44 to 2.62 Å. One S lies on a 4-fold site of N, with 3 Al at 2.20 to 2.25 Å and 1 Ge at 2.32 Å. Those two atoms are 2.32 Å apart. Of the host's other atoms, these have drawn together: N–Al from 3.08 to 2.02 Å.", "largest_force_eV_per_Å": 0.03, "triplet_above_the_closed_shell_at_this_structure_and_k_point_eV": 1.18, "nearest_and_most_shifted_atoms": {"columns": "atom, x, y and z (Å from the defect's middle), Bader charge (e), and initial-state shift (eV; Al 2p, Ge 2p, N 1s and S 2p) from its own site in the perfect crystal, or for one of the defect's own atoms from its reference", "rows": ["Ge1 -1.012 -0.287 0.486 -0.16 -3.81", "S2 1.012 0.287 -0.485 -1.58 -1.02", "N3 -2.299 0.617 -0.772 -2.23 -1.65", "Al4 2.902 -0.615 0.204 +2.39 -0.27", "Al5 1.126 2.391 0.216 +2.38 -0.35", "Al6 1.145 0.401 -2.724 +2.39 -0.24", "Al7 -1.855 0.514 2.628 +2.40 -1.05", "N8 -0.262 -0.485 2.819 -2.36 -1.99", "Al9 -3.539 -0.472 0.065 +2.41 -0.95", "Al10 -1.908 2.161 0.194 +2.40 -0.97", "N11 -0.284 -2.687 -0.735 -2.32 -2.72", "Al12 -1.842 -3.023 0.107 +2.41 -1.21", "N13 -3.472 -0.425 2.001 -2.39 -0.67", "Al14 -0.351 -2.288 2.687 +2.41 -1.03", "N15 -0.425 -0.500 -3.098 -2.42 -0.73", "N16 2.791 -2.324 -0.498 -2.42 -0.57", "Al17 -0.356 -2.312 -2.459 +2.41 -1.36", "Al18 1.200 -3.211 0.079 +2.41 -1.29", "N19 -1.986 0.497 4.567 -2.41 -1.20", "N20 -0.362 -2.388 4.611 -2.41 -1.20"]}, "references": {"Ge_Al(+1)": "One Ge lies on a 4-fold site of Al, with 4 N at 1.87 to 1.88 Å.", "S_N(+1)": "One S lies on a 4-fold site of N, with 4 Al at 2.21 to 2.26 Å."}, "primitive_cell_Å": ["3.1071 0.0000 0.0000", "-1.5536 2.6908 0.0000", "0.0000 0.0000 4.9789"], "supercell_matrix": [[-4, 0, 0], [1, -2, 2], [2, 5, 0]], "nearest_image_Å": 12.4}, "run_times": ["r²SCAN relaxation in VASP, with core levels and a triplet's single point, 3 runs (160 atoms): 346 to 498 s each on 16 vCPUs (AMD EPYC).", "r²SCAN relaxation of the perfect cell in VASP, with core levels (160 atoms): 212 s on 16 vCPUs (AMD EPYC).", "r²SCAN single point in VASP, and its Bader charges in critic2, 4 runs (160 atoms): 306 to 461 s each on 16 vCPUs (AMD EPYC, Intel Xeon).", "r²SCAN single points without a core hole and with each, in VASP, from a semilocal warm-up, 5 runs (160 atoms): 285 to 978 s each on 16 vCPUs (AMD EPYC, Intel Xeon).", "HSE06 single point without a core hole, in VASP, from a semilocal warm-up, 4 runs (160 atoms): 628 to 840 s each on 16 vCPUs (AMD EPYC).", "HSE06 single point with a core hole, in VASP, from a semilocal warm-up, 7 runs (160 atoms): 332 to 838 s each on 16 vCPUs (AMD EPYC, Intel Xeon).", "PBEsol single points without a core hole and with each, in VASP, from a semilocal warm-up, 5 runs (160 atoms): 110 to 547 s each on 16 vCPUs (AMD EPYC).", "PBEsol single point without a core hole, in VASP, from a semilocal warm-up (160 atoms): 184 s on 16 vCPUs (AMD EPYC)."]}